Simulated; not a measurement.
{"formula": "C15H16INO3", "space_group": "P2_1", "property": "relaxed structure and formation energy", "method": {"name": "r²SCAN+rVV10", "program": "dft", "known_error": "On molecular and organic crystals with hydrogen in our tests, none with a Hubbard U, it put 14 formation energies 0.1 eV per atom below their measured enthalpies, and made volumes 5% too small, on average. Its competing phases and elements may have used any of our builds. Put on one zero, their energies agreed within 0.13 meV per atom in nine of ten, but about one magnetic run in fifty ended in another state."}, "notes": ["The values with spin–orbit coupling rest on a further run, with no atom moved. All the others leave it out.", "The hull is built from a list of measured and predicted phases of these elements, in the same method. Most of those were relaxed by a learned potential and then loosely by DFT, which in a few left the potential's cell as it was.", "The formation energy leaves out zero-point energy, which matters with so much hydrogen.", "The cohesive energy is relative to free atoms, and not to free molecules.", "An organic compound can lie far above the hull and still keep, since its bonds change only over high barriers.", "The groups are judged by their atoms' distances, and leave out bonds to metals.", "A label such as C1 counts that element's sites, in the structure's order.", "The formation energy is relative to graphite, H₂ molecules, O₂ molecules, N₂ molecules and solid I₂.", "Our list of phases has no other structure of this formula, so none was compared.", "In a crystal of molecules, the gap in r²SCAN+rVV10 was typically 35 to 45% narrower than by G₀W₀ in our tests.", "With spin–orbit coupling a gap in r²SCAN+rVV10 is usually too narrow, so it needn't be nearer the real one than the gap without."], "caution": "Some of these results are doubtful; see the notes after them.", "structure": {"cell": {"a": 7.945, "b": 7.37, "c": 12.353, "beta": 99.56}, "sites": [["C", "2a", 0.0007, 0, 0.197], ["C", "2a", 0.1399, 0.383, 0.8669], ["C", "2a", 0.0949, 0.3694, 0.4498], ["C", "2a", 0.1549, 0.3775, 0.562], ["C", "2a", 0.1438, 0.5019, 0.3809], ["C", "2a", 0.1018, 0.0944, 0.1206], ["C", "2a", 0.2661, 0.515, 0.6052], ["C", "2a", 0.2523, 0.6411, 0.4243], ["C", "2a", 0.3149, 0.6478, 0.5367], ["C", "2a", 0.2521, 0.0145, 0.0812], ["C", "2a", 0.3283, 0.9818, 0.584], ["C", "2a", 0.278, 0.179, 0.1566], ["C", "2a", 0.4032, 0.8834, 0.7603], ["C", "2a", 0.3651, 0.1662, 0.2715], ["C", "2a", 0.4282, 0.8057, 0.5795], ["H", "2a", 0.0544, 0.6036, 0.7559], ["H", "2a", 0.0842, 0.2793, 0.9133], ["H", "2a", 0.0109, 0.2599, 0.4165], ["H", "2a", 0.0214, 0.1754, 0.0588], ["H", "2a", 0.116, 0.2758, 0.6162], ["H", "2a", 0.0844, 0.9181, 0.2565], ["H", "2a", 0.0968, 0.4976, 0.2932], ["H", "2a", 0.2294, 0.4637, 0.9243], ["H", "2a", 0.2126, 0.3122, 0.8122], ["H", "2a", 0.2106, 0.9873, 0.5253], ["H", "2a", 0.3151, 0.5167, 0.6925], ["H", "2a", 0.2892, 0.7457, 0.3709], ["H", "2a", 0.2732, 0.0375, -0.0021], ["H", "2a", 0.3067, 0.3007, 0.1143], ["H", "2a", 0.4066, 0.1007, 0.5758], ["H", "2a", 0.4704, 0.3243, 0.4692], ["O", "2a", 0.2866, 0.9827, 0.6938], ["O", "2a", 0.3282, 0.0616, 0.3402], ["O", "2a", 0.4117, 0.8786, 0.8585], ["N", "2a", 0.5027, 0.7899, 0.6955], ["I", "2a", 0.3528, 0.7546, 0.1288]], "relaxed_in": "r²SCAN+rVV10", "before_relaxation": {"source": "a measured one from the Crystallography Open Database", "space_group": "P2_1", "cell": {"a": 8.21, "b": 7.441, "c": 12.614, "beta": 95.16}, "sites": [["C", "2a", 0.0546, 0, 0.1989], ["C", "2a", 0.0714, 0.391, 0.8688], ["C", "2a", 0.1024, 0.3775, 0.4505], ["C", "2a", 0.145, 0.3852, 0.5586], ["C", "2a", 0.1618, 0.5061, 0.3838], ["C", "2a", 0.164, 0.1007, 0.1286], ["C", "2a", 0.2492, 0.5191, 0.6016], ["C", "2a", 0.2651, 0.642, 0.4257], ["C", "2a", 0.3081, 0.6474, 0.5349], ["C", "2a", 0.3146, 0.0267, 0.0905], ["C", "2a", 0.318, 0.9812, 0.5822], ["C", "2a", 0.3268, 0.1852, 0.1651], ["C", "2a", 0.371, 0.8844, 0.754], ["C", "2a", 0.3997, 0.1696, 0.2773], ["C", "2a", 0.414, 0.8054, 0.5773], ["H", "2a", 0.0015, 0.5866, 0.7571], ["H", "2a", 0.0157, 0.304, 0.9113], ["H", "2a", 0.0325, 0.2846, 0.4216], ["H", "2a", 0.1, 0.1744, 0.0731], ["H", "2a", 0.1029, 0.2982, 0.6041], ["H", "2a", 0.1217, 0.9191, 0.2474], ["H", "2a", 0.1317, 0.5012, 0.3093], ["H", "2a", 0.1383, 0.4715, 0.9162], ["H", "2a", 0.1417, 0.327, 0.8225], ["H", "2a", 0.2218, 0.9817, 0.5289], ["H", "2a", 0.2797, 0.5228, 0.676], ["H", "2a", 0.3057, 0.73, 0.3803], ["H", "2a", 0.3294, 0.0593, 0.0151], ["H", "2a", 0.348, 0.3026, 0.1303], ["H", "2a", 0.388, 0.086, 0.5693], ["H", "2a", 0.4918, 0.322, 0.4669], ["O", "2a", 0.2679, 0.9844, 0.6896], ["O", "2a", 0.3527, 0.067, 0.3433], ["O", "2a", 0.3686, 0.8803, 0.8477], ["N", "2a", 0.4735, 0.7904, 0.6908], ["I", "2a", 0.4116, 0.7719, 0.1354]]}}, "values": {"formation_energy_eV_per_atom": -0.176, "energy_above_hull_meV_per_atom": 228, "cohesive_energy_eV_per_atom": 4.84, "band_gap_eV": 4.08, "gap_is_direct": false, "least_direct_gap_eV": 4.12, "density_g_per_cm3": 1.79, "volume_Å3_per_atom": 9.91, "magnetic_order": "none", "formation_energy_with_spin_orbit_eV_per_atom": -0.175, "band_gap_with_spin_orbit_eV": 3.89, "least_direct_gap_with_spin_orbit_eV": 3.91, "covalent_groups_of_non_metals_per_formula_unit": {"C15H16INO3": 1}, "dimensions_of_bonding": 0, "is_polar": true, "nearest_neighbours_Å": {"C–H": 1.08, "C–O": 1.2, "C–C": 1.39, "C–N": 1.4, "C–I": 2.12}, "neighbours": {"C1": "2 H at 1.09 Å (106° apart) and 2 C at 1.51 and 1.52 Å (C–C–C 111°)", "C2": "3 H at 1.09 Å and 1 C at 1.52 Å", "C3, C4, C5, C7 and C8": "1 H at 1.08 to 1.09 Å and 2 C at 1.39 to 1.40 Å (C–C–C 120°)", "C6 and C12": "1 H at 1.08 to 1.09 Å and 3 C at 1.47 to 1.53 Å", "C9": "3 C (1 at 1.39, 1 at 1.40 and 1 at 1.51 Å)", "C10": "1 H at 1.08 Å, 2 C at 1.48 and 1.52 Å (C–C–C 61°) and 1 I at 2.12 Å", "C11": "2 H at 1.08 and 1.09 Å (111° apart), 1 O at 1.45 Å and 1 C at 1.53 Å (O–C–C 104°)", "C13": "2 O at 1.20 and 1.35 Å and 1 N at 1.40 Å", "C14": "1 O at 1.22 Å, 1 N at 1.40 Å and 1 C at 1.47 Å", "C15": "1 H at 1.09 Å, 1 N at 1.46 Å and 2 C at 1.51 and 1.53 Å", "H1, H2, H3, H4, H5, H6, H7, H8, H9, H10, H11, H12, H13, H14, H15 and H16": "1 C at 1.08 to 1.09 Å", "O1": "2 C at 1.35 and 1.45 Å (109° apart)", "O2 and O3": "1 C at 1.20 to 1.22 Å", "N": "3 C (2 at 1.40 and 1 at 1.46 Å)", "I": "1 C at 2.12 Å"}, "lowest_mixture_of_other_formulas": [{"formula": "C", "share_of_atoms": 0.375}, {"formula": "H2O", "space_group": "R-3", "share_of_atoms": 0.25, "formation_energy_eV_per_atom": -1.067, "structure_is_from": "the Materials Project"}, {"formula": "CH4", "space_group": "I-43m", "share_of_atoms": 0.208, "formation_energy_eV_per_atom": -0.258, "structure_is_from": "the Materials Project"}, {"formula": "NH4I", "space_group": "P4/nmm", "share_of_atoms": 0.167, "formation_energy_eV_per_atom": -0.499, "structure_is_from": "the Materials Project"}], "energy_above_that_mixture_meV_per_atom": 228}, "measured": ["Measured at 170 K: a = 8.210 Å, b = 7.441 Å, c = 12.614 Å and β = 95.16° (Journal of the American Chemical Society, 2009; COD 4104237). The relaxed volume is 7.1% smaller. In the measured cell, the relaxed fractional coordinates put the farthest atom 0.75 Å from its measured place."], "notes_on_the_results": {"notes": ["DFT reaches this structure both by itself and after a learned potential has taken the relaxation's first steps. No distortion of lower symmetry was looked for, except any that an order of spins or orbitals brings, so the crystal may be unstable against one.", "The crystal's relaxation moved far from the starting structure.", "Its volume ends 7% smaller than in the measured structure from which it began. The calculation leaves out thermal and zero-point expansion.", "The strongest bonds, judged by their lengths, form separate C₁₅H₁₆O₃NI groups, and the shortest contact between those is H–H at 2.09 Å. Between atoms other than H it is C–O at 3.07 Å.", "No moments survive from a start with parallel spins.", "The band gap is indirect, from Γ to the zone-boundary point k = (0.5, 0, 0). The least direct gap lies at the zone-boundary point k = (0, 0, 0.5). Here k is in the reciprocal axes of the conventional cell."]}, "run_times": {"relaxation_and_ground_state": ["The learned potential PET-MAD, first guess at the structure, which DFT may not use (72 atoms): 50 s on 4 vCPUs (AMD EPYC).", "r²SCAN+rVV10 single point, 3 runs (72 atoms): from 7 s (12 k-points) to 34 s (18 k-points, spin-polarised) on 16 vCPUs, summing to 61 s.", "r²SCAN+rVV10 relaxation, 5 runs (72 atoms): from 13 s (12 k-points, 2 steps) to 1.8 min (18 k-points, 16 steps) on 16 vCPUs, summing to 4.2 min.", "r²SCAN+rVV10 single point with band energies, 3 runs (72 atoms, 18 k-points): from 13 s (bands at 10 k-points) to 38 s (bands at 67 k-points) on 16 vCPUs (AMD EPYC), summing to 80 s.", "r²SCAN+rVV10+SOC single point with band energies, 2 runs (72 atoms, 12 k-points): 28 s (with a search for the band edges over many further k-points) and 30 s (bands at 12 k-points) on 16 vCPUs (AMD EPYC).", "Together these used 2.1 vCPU-hours."]}}